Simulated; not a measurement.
{"formula": "KLiI2", "space_group": "Cmcm", "property": "Bader charges", "method": {"name": "r²SCAN+rVV10, with Bader's analysis of the density", "program": "our DFT code", "known_error": "In our tests on over 100 crystals, our DFT code's and VASP's mean charges of an element differed by 0.01 e in the median, and by about 0.3 e at most, in perchlorates, where our DFT code's match a calculation with all the electrons."}, "notes": ["A Bader charge is not an oxidation state: in a salt it's usually smaller, and in an alloy it also counts how the atoms share the space.", "Our own script averages the atoms' charges, and gives any maximum of the density on a bond between two like atoms of a non-metal or metalloid to those atoms.", "The values leave out spin–orbit coupling.", "The remaining notes are on the crystal's structure and ground state.", "The gap of a halide in r²SCAN+rVV10 is typically 25 to 35% too narrow, by our tests.", "With spin–orbit coupling a gap in r²SCAN+rVV10 is usually too narrow, so it needn't be nearer the real one than the gap without."], "structure": {"cell": {"a": 4.601, "b": 15.498, "c": 8.183}, "sites": [["K", "4c", 0, 0.3839, 0.25], ["Li", "4c", 0, 0.1184, 0.25], ["I", "4a", 0, 0, 0], ["I", "4c", 0, 0.7135, 0.25]], "relaxed_in": "r²SCAN+rVV10", "starting_structure": "a calculated one, made by putting other elements into a structure from the Materials Project or the Crystallography Open Database and relaxing it with the learned potential PET-OMat"}, "values": {"mean_charges_e": {"K": 0.84, "Li": 0.89, "I": -0.87}, "mean_basin_volumes_Å3": {"K": 23.3, "Li": 4.1, "I": 59.2}}, "ground_state": {"method": "r²SCAN+rVV10", "program": "our DFT code", "energy_above_hull_meV_per_atom": 13, "magnetic_order": "none"}, "run_times": {"this_property": ["Our DFT code, r²SCAN+rVV10 single point with Bader charges (8 atoms, 144 k-points): 36 s on 4 vCPUs (Intel Xeon)."]}}